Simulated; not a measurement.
{"formula": "CaZn2As2", "space_group": "P-3m1", "property": "point defect", "of": {"defect": "Zn on Ca's site"}, "method": {"name": "DD-RSH-CAM supercell at one k-point, with the atoms held where r²SCAN left them after a search in PBEsol, and corrected for its size", "program": "VASP 6.6.1, with our DFT code for the band gap and the permittivities, and pydefect 0.10.1 for the correction", "known_error": "This sort of defect wasn't checked systematically, but donors' levels deeper than 0.1 eV were 0.4 eV from measured ones on average, and anion vacancies' 0.2 eV."}, "notes": ["Charges from +2 to −2 were calculated, in a supercell of 50 atoms whose images lie 10.0 Å apart. There, at one mean-value k-point, away from Γ, VASP relaxed 19 defect structures with PBEsol, and then, with r²SCAN, the best at each charge that the defect held. A relaxation stops, often at its first step in the second functional, once it is predicted to gain under 4 meV more in the first or 8 meV in the second, and that gain is counted. One that runs out of steps may have up to 50 meV left. The size correction (after Kumagai and Oba) uses a static permittivity of 18 to 21 by axis.", "An electron that might trap itself beside it wasn't sought. Only the nearest neighbours are listed, so longer bonds may be left out."], "caution": "Some of these results are doubtful; see the notes after them.", "structure": {"cell": {"a": 4.146, "c": 6.99}, "sites": [["Ca", "1a", 0, 0, 0], ["Zn", "2d", "1/3", "2/3", 0.3691], ["As", "2d", "1/3", "2/3", 0.7404]], "relaxed_in": "r²SCAN", "starting_structure": "a measured one from the Crystallography Open Database"}, "values": {"host_band_gap_eV": 1.36, "stable_charges": [0, -1], "transition_levels": [{"charges": "0/-1", "above_valence_band_eV": 0.83, "below_conduction_band_eV": 0.53}]}, "ground_state": {"method": "r²SCAN", "program": "our DFT code", "energy_above_hull_meV_per_atom": 0, "magnetic_order": "none"}, "notes_on_the_results": {"notes": ["VASP then ran DD-RSH-CAM on three of the defect's structures and on the perfect cell, with the atoms held. Those are the states that were stable in r²SCAN or might become so, and the hybrid hasn't tested any other charge. The valence-band top is the perfect cell's highest level, moved by r²SCAN's step from its k-point to the true top, and the gap of 1.4 eV is DD-RSH-CAM's by our DFT code. DD-RSH-CAM's share of exact exchange falls from 100% at short range to 9% at long range, which is the inverse of the crystal's electronic permittivity, and is half way between at 0.4 Å.", "A carrier is widely spread in the hybrid. In so small a cell its exchange with itself and the size correction then make its level too deep, so that isn't settled.", "A charge of −2 isn't counted, since its last carriers are probably the band's own, which only so small a cell holds near the defect.", "As the Fermi level rises through the gap, the defect's charge seems to go from 0 to −1, then −2. (0/−1) lies 0.83 eV above the valence-band top and 0.53 eV below the conduction-band bottom. (−1/−2) isn't settled, and came out 1.26 eV above the valence-band top and 0.10 eV below the conduction-band bottom. No positive state was found to be stable in the gap.", "Counting from the valence-band top, the study from r²SCAN's energies, in HSE06's gap of 1.3 eV, has (0/−1) at 0.88 eV. That puts (0/−1) 0.40 eV below HSE06's conduction-band bottom.", "At a charge of 0, it has 3 As at 2.46 to 2.52 Å and 3 Zn at 2.77 to 3.61 Å, where Ca had 6 As at 3.00 Å and 6 Zn at 3.52 Å (of which 3 Zn are now 3.82 to 4.47 Å away and 3 As are now 3.68 to 3.87 Å away), and lies 1.1 Å off the site. At a charge of −1, with one unpaired electron and 44% of the atoms' spin on one Zn, it has 6 As at 2.90 to 2.95 Å and 6 Zn at 3.49 to 3.53 Å, where Ca had 6 As at 3.00 Å and 6 Zn at 3.52 Å. At a charge of −2, it has 6 As at 2.84 to 2.98 Å and 6 Zn at 3.44 to 3.50 Å, where Ca had 6 As at 3.00 Å and 6 Zn at 3.52 Å.", "At a charge of −2 a carrier has a wide orbital, which in so small a cell gains up to 0.17 eV too much by exchange with itself, so it may be bound that much less.", "That near the conduction-band bottom, and at so high a charge, (−1/−2) may not lie in the gap at all, given the error of the correction for the cell's size.", "The remaining notes are on the crystal's structure and ground state.", "At its size, the gap in r²SCAN is typically 20 to 40% too narrow, by our tests, and can be under half the real one."]}, "run_times": {"this_property": ["Our DFT code, r²SCAN DFPT permittivity and Born charges with their ground state (5 atoms, 243 k-points, 1,125-point k-mesh for the density and further k-points of its own for the field's response): 92 s on 4 vCPUs (AMD EPYC).", "Our DFT code, RPA@r²SCAN dielectric matrix at one q-point with its ground state (5 atoms, 9 k-points, 934 empty bands, 150 eV screening cutoff): 7 s on 16 vCPUs (AMD EPYC).", "Our DFT code, DD-RSH-CAM single point (5 atoms, 196 k-points): 24 s on 16 vCPUs (AMD EPYC).", "Our DFT code, DD-RSH-CAM's screened stand-in single point with band energies (5 atoms, 196 k-points, bands at 1 k-point): 35 s on 16 vCPUs (AMD EPYC).", "Our DFT code, r²SCAN single point (5 atoms, 144 k-points): 6 s on 4 vCPUs (AMD EPYC).", "Our DFT code, HSE06 single point with band energies (5 atoms, 196 k-points, bands at 1 k-point): 22 s on 16 vCPUs (AMD EPYC).", "Our DFT code, r²SCAN single point with band energies (5 atoms, 240 k-points, bands at 4 k-points): 5 s on 4 vCPUs (AMD EPYC).", "Our DFT code, r²SCAN DFPT Γ-point phonons, permittivity and Born charges with their ground state (5 atoms, 243 k-points, 1,125-point k-mesh for the density and further k-points of its own for the field's response): 39 s on 16 vCPUs (AMD EPYC).", "pydefect, finite-size charge corrections, 20 runs: 2 to 4 s each on 4 vCPUs (AMD EPYC), summing to 46 s.", "Its runs, timed or not, include those on the perfect crystal, and the semilocal search for the defect's structures."]}}